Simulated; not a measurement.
{"formula": "MnPt6Ga", "space_group": "P4/mmm", "property": "electric field gradients and quadrupole couplings", "method": {"name": "r²SCAN", "program": "dft", "known_error": "These runs use the DFT code's usual PAW data, as the ground state did."}, "notes": ["The gradients are for atoms at rest. Vzz is the tensor's principal value of largest size. A coupling is the size of eQVzz/h, for the isotope's tabulated quadrupole moment Q (Stone, IAEA, INDC(NDS)-0833, 2021). A site's number counts its element's sites in the structure's order.", "Spin–orbit coupling is left out, which can move the gradients at and beside Pt. In our tests it moved some heavy elements' by next to nothing, and Bi's in Bi₂Se₃ by over half.", "The gradients are those of the magnetic state, whose order, uneven filling of the orbitals or slight distortion can give a site a gradient or an asymmetry that the structure's symmetry forbids. Where it makes a site's atoms differ, the largest is given. An NQR line leaves out the hyperfine field of that order, which would split it.", "The remaining notes are on the crystal's structure and ground state.", "r²SCAN can give a metal moments that are too large, or that the real one lacks, and can choose the wrong order."], "caution": "Some of these results are doubtful; see the notes after them.", "structure": {"cell": {"a": 3.92, "c": 7.784}, "sites": [["Mn", "1a", 0, 0, 0], ["Pt", "1c", 0.5, 0.5, 0], ["Pt", "1d", 0.5, 0.5, 0.5], ["Pt", "4i", 0, 0.5, 0.2508], ["Ga", "1b", 0, 0, 0.5]], "relaxed_in": "r²SCAN", "starting_structure": "a calculated one from the Alexandria database"}, "values": {"sites": {"Mn": {"Vzz_1e21_V_per_m2": -0.11, "asymmetry": 0.0, "isotope": "55Mn", "quadrupole_coupling_size_MHz": 0.852, "highest_NQR_line_MHz": 0.256}, "Pt1": {"Vzz_1e21_V_per_m2": -5.3, "asymmetry": 0.0, "Vzz_axis": "along c"}, "Pt2": {"Vzz_1e21_V_per_m2": -11.0, "asymmetry": 0.0, "Vzz_axis": "along c"}, "Pt3": {"Vzz_1e21_V_per_m2": -9.44, "asymmetry": 0.06, "Vzz_axis": "at right angles to c"}, "Ga": {"Vzz_1e21_V_per_m2": -0.26, "asymmetry": 0.0, "isotope": "69Ga", "quadrupole_coupling_size_MHz": 1.08, "highest_NQR_line_MHz": 0.542}}}, "ground_state": {"method": "r²SCAN", "program": "dft", "energy_above_hull_meV_per_atom": 19, "magnetic_order": "ferromagnetic"}, "notes_on_the_results": {"notes": ["By Löwdin's projections in the DFT code, Pt1's d orbitals hold 9.00 electrons, and dxy + dx²−y² − (dxz + dyz)/2 − dz² is +0.10, with z along the axis of Vzz; Pt2's d orbitals hold 8.97 electrons, and dxy + dx²−y² − (dxz + dyz)/2 − dz² is +0.05, with z along the axis of Vzz; Pt3's d orbitals hold 8.99 electrons, and dxy + dx²−y² − (dxz + dyz)/2 − dz² is +0.07, with z along the axis of Vzz. These counts move charge from anions to cations, so they compare only between sites with like neighbours, and to about 0.03 electron. A positive imbalance makes Vzz more positive, but uneven p orbitals, which aren't counted, often outweigh it.", "The gradient at Pt1, Pt2 and Pt3 is what is left of large parts that cancel.", "At Mn and Ga, a coarser mesh of k-points may change the gradient by up to a quarter, or by 0.04 × 10²¹ V/m² where it is small.", "We haven't compared a gradient at Pt1, Pt2 and Pt3 with measurement, so the known error doesn't cover it."]}, "run_times": {"this_property": ["r²SCAN single point with electric field gradients (8 atoms, 3,150 k-points, spin-polarised): 41 s on 16 vCPUs (Intel Xeon).", "r²SCAN single point with electric field gradients on a coarser k-mesh as a check (8 atoms, 1,536 k-points, spin-polarised): 2.9 min on 4 vCPUs (Intel Xeon).", "r²SCAN single point (8 atoms, 784 k-points, spin-polarised): 80 s on 4 vCPUs (AMD EPYC).", "Together these used 28 vCPU-minutes."]}}